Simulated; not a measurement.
{"formula": "Ca3MgS4", "space_group": "P4/mmm", "property": "electric field gradients and quadrupole couplings", "method": {"name": "r²SCAN", "program": "dft", "known_error": "In our tests on 74 crystals, 83 quadrupole couplings of various elements lay typically 10% from the measured ones, and within 25% four times in five, though small ones can be far off."}, "notes": ["The gradients are for atoms at rest. Vzz is the tensor's principal value of largest size. A coupling is the size of eQVzz/h, for the isotope's tabulated quadrupole moment Q (Stone, IAEA, INDC(NDS)-0833, 2021). A site's number counts its element's sites in the structure's order.", "The remaining notes are on the crystal's structure and ground state.", "The gap in r²SCAN is typically 20 to 30% too narrow, by our tests."], "values": {"sites": {"Ca1": {"Vzz_1e21_V_per_m2": 1.36, "asymmetry": 0.0, "isotope": "43Ca", "quadrupole_coupling_size_MHz": 1.34, "highest_NQR_line_MHz": 0.288}, "Ca2": {"Vzz_1e21_V_per_m2": -0.32, "asymmetry": 0.0, "isotope": "43Ca", "quadrupole_coupling_size_MHz": 0.314, "highest_NQR_line_MHz": 0.067}, "Mg": {"Vzz_1e21_V_per_m2": -0.82, "asymmetry": 0.0, "Vzz_axis": "along c (towards a neighbouring S)", "isotope": "25Mg", "quadrupole_coupling_size_MHz": 3.95, "highest_NQR_line_MHz": 1.19}, "S1": {"Vzz_1e21_V_per_m2": 0.083, "asymmetry": 0.0, "isotope": "33S", "quadrupole_coupling_size_MHz": 0.14, "highest_NQR_line_MHz": 0.07}, "S2": {"Vzz_1e21_V_per_m2": -5.56, "asymmetry": 0.0, "isotope": "33S", "quadrupole_coupling_size_MHz": 9.33, "highest_NQR_line_MHz": 4.67}, "S3": {"Vzz_1e21_V_per_m2": 2.91, "asymmetry": 0.0, "isotope": "33S", "quadrupole_coupling_size_MHz": 4.88, "highest_NQR_line_MHz": 2.44}}}, "structure": {"cell": {"a": 3.965, "c": 11.123}, "sites": [["Ca", "1a", 0, 0, 0], ["Ca", "2h", 0.5, 0.5, 0.2559], ["Mg", "1b", 0, 0, 0.5], ["S", "1c", 0.5, 0.5, 0], ["S", "1d", 0.5, 0.5, 0.5], ["S", "2g", 0, 0, 0.2608]], "relaxed_in": "r²SCAN", "starting_structure": "a calculated one from the Alexandria database"}, "ground_state": {"method": "r²SCAN", "program": "dft", "energy_above_hull_meV_per_atom": 42, "magnetic_order": "none"}, "run_times": {"this_property": ["r²SCAN single point with electric field gradients (8 atoms, 256 k-points): 6 s on 4 vCPUs (AMD EPYC)."]}}